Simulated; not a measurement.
{"material": "amorphous Hf₉₂Al₈ oxide", "family": "amorphous high-κ oxides", "design": {"base": "Hf", "second": "Al", "second_percent": 8, "third": null, "third_percent": 0, "fourth": null, "fourth_percent": 0, "nitrogen": 0}, "nominal_atomic_percent": {"Al": 2.7, "Hf": 31.08, "O": 66.22}, "method": "One cell of this glass, which learned potentials quenched from the melt and DFT then relaxed. One cell's values scatter about the glass's. Springs kept the hot anions from pairing. So fast a quench leaves more disorder than a real glass has, and the composition may really crystallise or unmix. VASP then calculated the cells in r²SCAN+rVV10 at one k-point, without spin. A learned potential proposes how the ions follow a strain or a field, and directions in which it slides are pinned. That can leave one cell's modulus a fifth too high. The moduli are Voigt's averages, an upper bound. Neighbours are counted within 1.32 times the cation's usual distance to its three nearest anions, and their means are over the cations. The mean bond length averages each kind of bond's median. The formation energy is from the elements' crystals and molecules, with no correction. The electrons' responses are plain r²SCAN's. The spectrum is of independent electrons on a finer mesh, with the empty bands raised by HSE06's shift. Tauc's line is fitted where α is 30,000 to 200,000 per cm, and no gap is given where it ends well below the cells' lowest transitions. The index is at 633 nm, from ε∞ in a finite field, with that spectrum's dispersion.", "check_against_measurements": {"summary": "Against measurements on dense films and bulk glasses of oxides and oxynitrides, this method's mean error, and its root-mean-square error in a change, were: density 1% low and 5% (45 cases); Young's modulus 18% low and 21% (29 cases); index 1% high and 3% (34 cases); dielectric constant κ 3% low and 37% (76 cases); Tauc gap 13% low and 23% (31 cases, and 1 with no value). Over amorphous materials of all sorts, they were 1% high and 2% for 50 bond lengths, and 1% high and 13% for 53 coordination numbers. No formation energy or thermal conductivity was compared.", "properties": {"density": {"bar": "met", "least_change_taken_as_resolved": "12%"}, "Young's modulus": {"bar": "missed, with an error in a change of 21% (23% among films), against a bar of 11% and 64% for predicting no change", "least_change_taken_as_resolved": "26%"}, "refractive index": {"bar": "missed, with an error in a change of 4.1% among films, against a bar of 3.5% and 19% for predicting no change", "least_change_taken_as_resolved": "7%"}, "dielectric constant κ": {"bar": "missed, with an error in a change of 37% (45% among films), against a bar of 15% and 90% for predicting no change", "least_change_taken_as_resolved": "57%"}, "Tauc gap": {"bar": "missed, with an error in a change of 23%, against a bar of 9% and 39% for predicting no change", "least_change_taken_as_resolved": "26%"}, "mean bond length": {"bar": "missed, with an error in a change of 2.7% among films, against a bar of 2% and 22% for predicting no change", "least_change_taken_as_resolved": "4%"}, "mean coordination number": {"bar": "missed, with an error in a change of 13% (15% among films), against a bar of 10% and 69% for predicting no change", "least_change_taken_as_resolved": "17%"}}}, "atoms_in_the_cell": {"Al": 2, "Hf": 32, "O": 67}, "density_g_per_cm3": 9.393, "youngs_modulus_gpa": 181.989, "mean_coordination": 6.5, "mean_bond_length_angstrom": 2.098, "formation_energy_ev_per_atom": -3.717, "static_dielectric_constant": 17.174, "refractive_index": 2.089, "tauc_gap_ev": 5.557, "bulk_modulus_gpa": 157.077, "shear_modulus_gpa": 69.626, "electronic_dielectric_constant": 4.24, "hse06_gap_between_levels_at_gamma_ev": 5.332, "failures": [], "structure_from_the_learned_potential": {"cubic_cell_side_angstrom": 10.683, "positions_angstrom": {"Al": [[8.825, 6.033, 0.659], [1.454, 5.758, 7.306]], "Hf": [[9.46, 0.991, 1.486], [6.491, 3.323, 0.298], [1.425, 6.828, 10.557], [8.406, 0.975, 9.007], [3.134, 8.47, 2.902], [9.42, 6.493, 5.923], [1.359, 10.036, 6.315], [6.782, 4.733, 5.63], [9.773, 4.402, 8.74], [3.289, 2.631, 6.253], [9.512, 8.178, 8.728], [3.808, 0.926, 1.062], [8.564, 3.507, 3.353], [1.277, 1.353, 9.432], [6.677, 5.767, 8.748], [3.111, 5.504, 2.413], [1.274, 4.461, 4.701], [10.207, 2.214, 6.225], [4.878, 2.891, 3.466], [3.998, 8.291, 8.379], [3.335, 3.968, 9.764], [6.492, 0.032, 2.731], [4.582, 0.843, 8.715], [4.566, 10.058, 5.529], [6.722, 1.498, 6.229], [1.566, 0.56, 3.471], [8.489, 9.49, 5.822], [9.088, 8.64, 2.678], [6.628, 8.857, 10.607], [6.188, 6.072, 2.557], [4.019, 6.391, 5.806], [0.722, 3.615, 1.083]], "O": [[10.332, 5.308, 10.643], [4.494, 7.015, 2.085], [5.383, 10.104, 1.047], [4.71, 1.149, 6.752], [7.69, 9.583, 3.931], [0.886, 1.034, 7.501], [6.588, 1.578, 8.288], [3.265, 1.739, 2.824], [0.653, 1.766, 2.085], [6.608, 4.0, 3.595], [1.515, 2.587, 5.358], [2.051, 9.264, 4.476], [5.678, 7.394, 9.414], [1.952, 7.242, 1.761], [7.048, 7.679, 1.649], [8.666, 0.656, 6.714], [10.427, 9.158, 7.142], [2.949, 0.292, 9.925], [0.494, 3.195, 9.718], [0.671, 6.151, 5.604], [1.116, 4.755, 2.729], [7.53, 4.958, 1.397], [10.216, 0.663, 10.189], [8.19, 6.919, 9.86], [5.216, 3.285, 5.643], [9.602, 6.954, 1.895], [8.202, 7.852, 6.952], [5.728, 6.183, 4.543], [2.396, 4.967, 0.598], [5.275, 4.621, 9.774], [3.155, 9.936, 7.412], [4.832, 9.479, 3.61], [10.424, 10.132, 2.523], [7.991, 2.935, 5.551], [9.536, 8.097, 4.655], [7.815, 4.26, 9.622], [8.089, 9.615, 9.291], [8.048, 10.026, 1.359], [0.104, 8.24, 10.154], [8.148, 1.522, 2.998], [2.562, 10.17, 1.965], [4.848, 2.178, 10.238], [5.698, 1.876, 1.853], [8.416, 5.469, 4.513], [3.051, 2.536, 8.271], [2.653, 7.157, 7.185], [4.759, 8.189, 6.325], [2.958, 6.716, 4.138], [7.8, 1.755, 0.062], [3.302, 4.107, 3.972], [9.282, 2.531, 8.108], [5.734, 1.126, 4.359], [2.759, 4.721, 6.358], [5.331, 9.778, 9.127], [2.433, 2.49, 0.32], [2.903, 7.881, 9.893], [6.543, 10.14, 6.163], [10.192, 3.407, 4.457], [5.512, 5.554, 7.097], [8.118, 5.224, 7.209], [2.089, 5.336, 8.939], [4.874, 4.435, 1.853], [2.915, 0.716, 5.224], [10.413, 6.391, 7.997], [9.468, 3.218, 1.562], [0.211, 4.089, 7.024], [0.112, 0.436, 5.071]]}}, "structure_relaxed_by_dft": {"cubic_cell_side_angstrom": 10.653, "positions_angstrom": {"Al": [[8.807, 6.018, 0.67], [1.436, 5.739, 7.284]], "Hf": [[9.43, 0.985, 1.469], [6.466, 3.311, 0.307], [1.42, 6.799, 10.523], [8.381, 0.984, 8.971], [3.128, 8.441, 2.894], [9.389, 6.47, 5.908], [1.356, 10.0, 6.304], [6.759, 4.708, 5.626], [9.746, 4.392, 8.715], [3.257, 2.606, 6.224], [9.478, 8.159, 8.716], [3.792, 0.909, 1.063], [8.533, 3.518, 3.304], [1.278, 1.345, 9.392], [6.656, 5.751, 8.728], [3.122, 5.483, 2.402], [1.261, 4.462, 4.68], [10.16, 2.216, 6.183], [4.866, 2.875, 3.457], [3.997, 8.272, 8.353], [3.329, 3.946, 9.739], [6.482, 0.025, 2.719], [4.568, 0.85, 8.685], [4.549, 10.026, 5.507], [6.695, 1.493, 6.203], [1.544, 0.572, 3.464], [8.464, 9.466, 5.811], [9.078, 8.605, 2.674], [6.613, 8.836, 10.569], [6.197, 6.048, 2.581], [3.993, 6.357, 5.795], [0.727, 3.601, 1.071]], "O": [[10.307, 5.296, 10.609], [4.506, 6.992, 2.097], [5.362, 10.063, 1.038], [4.691, 1.142, 6.72], [7.683, 9.572, 3.921], [0.888, 1.041, 7.461], [6.561, 1.591, 8.259], [3.249, 1.743, 2.816], [0.647, 1.765, 2.08], [6.581, 3.991, 3.592], [1.487, 2.571, 5.305], [2.074, 9.238, 4.486], [5.659, 7.375, 9.382], [1.969, 7.211, 1.748], [7.065, 7.646, 1.663], [8.635, 0.666, 6.689], [10.384, 9.145, 7.141], [2.942, 0.281, 9.901], [0.506, 3.187, 9.675], [0.668, 6.156, 5.584], [1.13, 4.735, 2.708], [7.547, 4.921, 1.433], [10.178, 0.673, 10.148], [8.16, 6.904, 9.851], [5.199, 3.267, 5.635], [9.606, 6.905, 1.917], [8.174, 7.823, 6.943], [5.688, 6.152, 4.543], [2.401, 4.946, 0.591], [5.264, 4.617, 9.756], [3.147, 9.924, 7.403], [4.83, 9.453, 3.591], [10.404, 10.106, 2.517], [7.972, 2.933, 5.533], [9.512, 8.075, 4.65], [7.802, 4.255, 9.615], [8.063, 9.599, 9.262], [8.03, 9.99, 1.351], [0.102, 8.226, 10.141], [8.121, 1.53, 2.98], [2.545, 10.141, 1.966], [4.826, 2.186, 10.214], [5.681, 1.859, 1.846], [8.358, 5.48, 4.486], [3.036, 2.516, 8.245], [2.63, 7.142, 7.167], [4.733, 8.161, 6.298], [2.94, 6.689, 4.125], [7.758, 1.731, 0.06], [3.307, 4.099, 3.977], [9.258, 2.536, 8.076], [5.717, 1.115, 4.344], [2.734, 4.697, 6.344], [5.328, 9.758, 9.099], [2.421, 2.468, 0.314], [2.897, 7.863, 9.865], [6.519, 10.103, 6.151], [10.144, 3.434, 4.427], [5.482, 5.526, 7.087], [8.096, 5.203, 7.195], [2.075, 5.315, 8.911], [4.878, 4.411, 1.841], [2.904, 0.722, 5.208], [10.38, 6.377, 7.976], [9.443, 3.192, 1.522], [0.206, 4.096, 6.977], [0.092, 0.42, 5.06]]}}, "run_times": ["melt and quench on the learned potential PET-MAD-S 1.6, 6 runs (98 to 101 atoms): 3,828 to 4,053 s each on 4 vCPUs (Intel Xeon).", "r²SCAN+rVV10 relaxation in VASP, 6 runs (98 to 101 atoms): 263 to 586 s each on 16 vCPUs (AMD EPYC, Intel Xeon).", "r²SCAN response to a field in VASP, 4 runs (98 to 101 atoms): 822 to 1,062 s each on 16 vCPUs (Intel Xeon).", "r²SCAN+rVV10 force constants in VASP, 4 runs (98 to 101 atoms): 561 to 976 s each on 16 vCPUs (AMD EPYC, Intel Xeon).", "r²SCAN+rVV10 elastic constants in VASP, 6 runs (98 to 101 atoms): 730 to 1,190 s each on 16 vCPUs (Intel Xeon).", "HSE06 levels in VASP, 4 runs (98 to 101 atoms): 156 to 300 s each on 16 vCPUs (AMD EPYC, Intel Xeon).", "r²SCAN optical spectrum in VASP, 4 runs (98 to 101 atoms): 431 to 806 s each on 16 vCPUs (AMD EPYC, Intel Xeon)."]}